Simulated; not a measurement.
{"formula": "SnTa2O6", "space_group": "C2/c", "property": "point defect", "of": {"defect": "O vacancy", "site": ["O", "8f", 0.073, 0.08, 0.5945]}, "method": {"name": "r²SCAN supercell at one k-point, searched from several starting structures in PBEsol, corrected for its size, and set against HSE06's band edges", "program": "VASP 6.6.1, with our DFT code for the band edges and the permittivity, and pydefect 0.10.1 for the correction", "known_error": "Seven anion vacancies' levels were 0.6 eV from measured ones on average; formation energies were 0.5 eV off for Schottky and Frenkel pairs, nearly all in halides, and a like calculation of neutral oxygen vacancies was 0.8 eV off."}, "notes": ["Charges from +2 to 0 were calculated, in a supercell of 72 atoms whose images lie 10.4 Å apart. There, at one mean-value k-point, away from Γ, VASP relaxed nine defect structures with PBEsol, and then, with r²SCAN, the best at each charge that the defect held. A relaxation stops, often at its first step in the second functional, once it is predicted to gain under 4 meV more in the first or 8 meV in the second, and that gain is counted. One that runs out of steps may have up to 50 meV left. The size correction (after Kumagai and Oba) uses a static permittivity of 21 to 123 by axis. Of three sites it is on the one that is lowest at a charge of +2, by 0.26 and 0.76 eV in PBEsol. Its other charges were started only there, and on another site its levels may differ.", "The remaining notes are on the crystal's structure and ground state.", "The gap in r²SCAN is typically 20 to 30% too narrow, by our tests."], "caution": "Some of these results are doubtful; see the notes after them.", "values": {"host_band_gap_eV": 3.03, "stable_charges": [2, 1, 0], "further_charges_may_be_stable": true, "transition_levels": [{"charges": "+2/+1", "above_valence_band_eV": 1.76, "below_conduction_band_eV": 1.28}, {"charges": "+1/0", "above_valence_band_eV": 1.85, "below_conduction_band_eV": 1.19}], "formation_energy_with_fermi_level_at_valence_band_top_eV": {"+2": -1.07, "+1": 0.69, "0": 2.54}, "formation_energy_with_fermi_level_in_mid_gap_eV": 1.96, "growth_for_these_energies": {"favours_the_defect": "most", "chemical_potentials_from_elements_at_0_K_eV": {"O": -3.06}, "in_equilibrium_with": ["elemental Sn", "solid Ta₂O₅ (structure by analogy)"]}, "opposite_growth": {"chemical_potentials_from_elements_at_0_K_eV": {"O": -2.55}, "in_equilibrium_with": ["solid SnO₂ from the Materials Project", "solid Ta₂O₅ (structure by analogy)"], "adds_to_formation_energy_eV": 0.51}, "unpaired_electrons": {"+2": 0, "+1": 1, "0": 0}, "capture_of_a_carrier": {"charge_before": 1, "captures": "hole", "zero_phonon_line_eV": 1.76, "relaxation_energy_eV": 1.06, "mean_phonon_energy_meV": 33, "huang_rhys_factor": null, "classical_barrier_to_nonradiative_capture_eV": 0.11, "emission_peak_if_radiative_eV": 0.7, "emission_width_at_300_K_eV": 0.59}}, "structure": {"cell": {"a": 17.264, "b": 4.87, "c": 5.556, "beta": 91.38}, "sites": [["Sn", "4e", 0, 0.2289, 0.25], ["Ta", "8f", 0.1699, 0.2434, 0.6635], ["O", "8f", 0.073, 0.08, 0.5945], ["O", "8f", 0.1442, 0.4594, 0.928], ["O", "8f", 0.2188, 0.062, 0.3515]], "relaxed_in": "r²SCAN", "starting_structure": "a calculated one from the Materials Project"}, "ground_state": {"method": "r²SCAN", "program": "our DFT code", "energy_above_hull_meV_per_atom": 0, "magnetic_order": "none"}, "notes_on_the_results": {"notes": ["Aligned by the mean electrostatic potential, HSE06's valence-band top lies 0.29 eV below r²SCAN's, and its conduction-band bottom 0.33 eV above r²SCAN's, whose gap is 2.42 eV with the supercell's settings. These values leave out spin–orbit coupling, which narrows the ground state's gap by 0.05 eV. Unless it is said below, a deep level stays put while those edges move, so its depth changes by that edge's shift.", "At a charge of +2, its nearest Ta (at first 1.88 Å away) moves about 0.4 Å outwards, and its nearest Sn (at first 2.16 Å away) moves about 0.5 Å outwards. At a charge of +1, with one unpaired electron and 62% of the atoms' spin on one Sn and one Ta, its nearest Ta (at first 1.88 Å away) moves about 0.25 Å outwards, and its nearest Sn (at first 2.16 Å away) moves about 0.4 Å inwards. At a charge of 0, its nearest Ta (at first 1.88 Å away) moves about 0.1 Å outwards, and its nearest Sn (at first 2.16 Å away) moves about 0.45 Å inwards.", "At a charge of +1 the defect can capture a hole from the valence-band top, which frees 1.76 eV. The atoms then move, by 10.5 amu^½ Å in mass-weighted distance, and give 1.06 eV to phonons, so the emission peaks at 0.70 eV. Of that relaxation, 0.26 eV is the correction for the cell's size, mostly for the ions' polarisation beyond it. The motion and its forces are only those within the cell. By the forces that set off that motion, the phonons' mean energy is 33 meV, and so the Huang–Rhys factor is 32. That makes the band 0.44 eV wide at half its height in the cold, and 0.59 eV at 300 K. The two states' parabolas cross 0.11 eV up, which is the classical barrier to capture without light. Any error in HSE06's gap passes into these energies. Stiff modes rule the phonons' mean energy, and far softer ones the atoms' motion, so that Huang–Rhys factor can't be trusted. The hole is taken from its band's edge, though by this method it first traps itself in this crystal, by 0.38 eV, which would lower the zero-phonon line by as much. In our tests in GaN, this method's emission peaks were 0.15 to 0.9 eV too low.", "No run was made at a negative charge, since the search stops where PBEsol shows no level of the defect's own for more electrons, so such a state isn't ruled out.", "O₂ is taken as no richer than at 1000 K and 1 bar, and all else is at 0 K. With the Fermi level less than 0.53 eV above the valence-band top its energy is below zero, so it would form until it had pushed the Fermi level back.", "The charge +1 is stable by only 0.04 eV, which is within this method's error, so it may not be stable at all. In such a compound of Ta, HSE06's gap may be too wide as well as too narrow, and the levels' depths err with it. The edges' error also passes into the formation energies of charged states, and of those with a shallow or localised carrier.", "The remaining notes are on the crystal's structure and ground state.", "The crystal's relaxation began in space group Cc with 18 atoms in the primitive cell, and ended within 0.03 Å of the higher symmetry of space group C2/c."]}, "run_times": {"this_property": ["Our DFT code, r²SCAN single point (18 atoms, 36 k-points): 8 s on 4 vCPUs (AMD EPYC).", "Our DFT code, HSE06 single point with band energies (18 atoms, 36 k-points, bands at 3 k-points): 67 s on 16 vCPUs (AMD EPYC).", "Our DFT code, r²SCAN single point with band energies (18 atoms, 100 k-points, bands at 4 k-points): 13 s on 4 vCPUs (AMD EPYC).", "Our DFT code, r²SCAN DFPT Γ-point phonons, permittivity and Born charges with their ground state (18 atoms, 72 k-points, further k-points of its own for the field's response): 49 s on 16 vCPUs (AMD EPYC).", "pydefect, finite-size charge corrections, 10 runs: 2 to 3 s each on 4 vCPUs (AMD EPYC), summing to 29 s.", "Its runs, timed or not, include those on the perfect crystal, and any on an element, but not those behind its hull of competing phases."]}}